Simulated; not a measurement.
{"formula": "Ba5V5O14", "space_group": "C2/m", "property": "dielectric response", "method": {"name": "PBEsol+U (U = 2.4 eV on V) perturbation theory, at 0 K, in its magnetic order", "program": "dft", "known_error": "In our tests of PBEsol on magnetic insulators, nearly all with a U, the electronic permittivity was typically 17% above the measured one (17 crystals, whose mean errors ran from 5 to 40%), and the static one typically 15% off, mostly too high, and at worst by about 43% (19, many measured at room temperature)."}, "notes": ["The indices and the reflectance, at normal incidence, hold well below the gap and above the vibrations, and the polarisability is by Clausius and Mossotti's relation. A single permittivity is a mean over directions, and the single index and the reflectance follow from the mean electronic permittivity. The principal indices are listed lowest first, and the birefringence is their spread.", "Tensors have x along a and y in the plane of a and b, and a Born tensor is that of the atom at its site's listed position, with a row for each direction of the field. An element's sites are numbered in the structure's order.", "The listed frequencies are harmonic, at Γ and transverse, with each degenerate set given once, and a negative one is imaginary. Stability away from Γ wasn't calculated.", "The remaining notes are on the crystal's structure and ground state.", "In our tests on oxides, the gap in r²SCAN with a U missed measured ones by 0.5 eV on average, and was about as often too wide as too narrow.", "r²SCAN+U can choose the wrong magnetic order, or give one to a crystal that really has none.", "With a U, an order of the d orbitals can distort a crystal far more than it really does."], "caution": "Some of these results are doubtful; see the notes after them.", "structure": {"cell": {"a": 10.06, "b": 5.773, "c": 12.056, "beta": 90.17}, "sites": [["Ba", "2a", 0, 0, 0], ["Ba", "4i", 0.3331, 0, 0.5701], ["Ba", "4i", 0.3337, 0, 0.2395], ["V", "2c", 0, 0, 0.5], ["V", "4i", 0.0019, 0, 0.2873], ["V", "4i", 0.3324, 0, 0.8689], ["O", "4i", 0.1545, 0, 0.3963], ["O", "4i", 0.1696, 0, 0.816], ["O", "4i", 0.3332, 0, 0.009], ["O", "8j", 0.0761, 0.2268, 0.6016], ["O", "8j", 0.0861, 0.2554, 0.1839]], "relaxed_in": "r²SCAN+U (U = 1 eV on V)", "starting_structure": "a calculated one from the Materials Project"}, "values": {"static_permittivity": null, "electronic_permittivity": 10.1, "ionic_permittivity": null, "refractive_index": 3.18, "principal_refractive_indices": [2.978, 3.131, 3.423], "birefringence": 0.445, "reflectance_below_the_gap": 0.272, "electronic_polarisability_Å3_per_formula_unit": 61.5, "static_permittivity_tensor": null, "electronic_permittivity_tensor": [[11.6, 0, 0.56], [0, 9.8, 0], [0.56, 0, 8.99]], "born_charges_e": [{"site": "Ba1", "mean": 3.71, "tensor": [[2.87, 0, 0.29], [0, 2.84, 0], [0.04, 0, 5.41]]}, {"site": "Ba2", "mean": 2.72, "tensor": [[3.18, 0, 0.02], [0, 3.26, 0], [-0.01, 0, 1.74]]}, {"site": "Ba3", "mean": 3.11, "tensor": [[3.04, 0, -0.15], [0, 3.06, 0], [-0.05, 0, 3.22]]}, {"site": "V1", "mean": 4.55, "tensor": [[2.31, 0, 0.38], [0, 2.75, 0], [-0.05, 0, 8.58]]}, {"site": "V2", "mean": -0.2, "tensor": [[0.27, 0, 0.07], [0, 0.49, 0], [-0.07, 0, -1.38]]}, {"site": "V3", "mean": 4.32, "tensor": [[4.15, 0, -0.28], [0, 4.17, 0], [-0.09, 0, 4.62]]}, {"site": "O1", "mean": -2.43, "tensor": [[-3.69, 0, -0.48], [0, -1.48, 0], [-0.31, 0, -2.14]]}, {"site": "O2", "mean": -1.14, "tensor": [[-1.69, 0, 0.5], [0, -1.26, 0], [1.5, 0, -0.47]]}, {"site": "O3", "mean": -2.95, "tensor": [[-0.69, 0, -0.39], [0, -0.79, 0], [0.06, 0, -7.37]]}, {"site": "O4", "mean": -2.26, "tensor": [[-1.8, -0.65, 0.09], [-0.76, -2.93, 0.1], [0.14, -0.04, -2.06]]}, {"site": "O5", "mean": -1.51, "tensor": [[-1.78, -0.86, 0.1], [-0.52, -2.2, -0.05], [-0.66, -1.07, -0.56]]}], "infrared_active_frequencies_cm-1": [-32, -30, 74, 75, 98, 113, 115, 125, 139, 140, 142, 146, 164, 166, 200, 214, 256, 261, 321, 324, 334, 347, 347, 349, 351, 367, 404, 411, 475, 482, 490, 583, 670, 740, 740, 850], "permittivity_that_each_adds": null, "other_optical_frequencies_cm-1": [58, 74, 96, 99, 107, 110, 119, 121, 133, 142, 155, 170, 175, 192, 204, 209, 303, 321, 322, 330, 343, 365, 367, 375, 404, 438, 483, 499, 609, 690, 743, 743, 843], "highest_polar_longitudinal_frequency_cm-1": 906}, "ground_state": {"method": "r²SCAN+U", "program": "dft", "energy_above_hull_meV_per_atom": 3, "magnetic_order": "ferromagnetic", "kind_of_order_is_decided_in_this_method": false}, "notes_on_the_results": {"notes": ["Perturbation theory here doesn't take r²SCAN+U with spin, so the crystal was relaxed again in PBEsol+U, with a U of 2.4 eV on V. These results are for that crystal, and the structure that is given is the one from which it began. The new cell is 2.3% smaller, and its gap on the k-mesh is 0.35 eV.", "The static permittivity is too unsure to count as a result. A polar vibration, at 32i cm⁻¹, is too near zero to tell whether the crystal would distort, since for such a vibration a real frequency under 60 cm⁻¹ can't be told from an imaginary one. From the electrons and the real vibrations alone, the static permittivity would be 23.4 along b, and from 19.6 to 23.6 in the plane of a and c, with a mean of 22.2.", "The lowest optical vibration's kinetic energy is 63% Ba and 35% O, and the highest one's 70% O and 30% V.", "By site, the lowest vibration's kinetic energy is 60% Ba1 and 27% O3.", "With so narrow a gap the electronic permittivity can be far off.", "The structure's symmetry forbids piezoelectricity.", "The remaining notes are on the crystal's structure and ground state.", "The crystal's structure is within 0.1 Å of space group P-3m1.", "The crystal's relaxation began in space group P-3m1 with 24 atoms in the primitive cell, and didn't keep that symmetry.", "The lowest calculated mixture of competing phases rests on the fitted energy of V, with which that metal's compounds are usually off by 0.1 eV for each of its atoms, and seldom by over 0.3. Alloys and other metal-rich compounds of V are left out in r²SCAN+U, and one of them might lower the mixture.", "The magnetic order is undecided, since the lowest states are too close to rank with confidence."]}, "run_times": {"this_property": ["PBEsol+U single point, 8 runs (24 atoms, spin-polarised): from 10 s (16 k-points, light settings) to 60 s (30 k-points) on 4 vCPUs (AMD EPYC), summing to 3.2 min.", "PBEsol+U single point (24 atoms, 128 k-points, spin-polarised): 20 s on 16 vCPUs (AMD EPYC).", "PBEsol+U search for the lowest filling of the orbitals, 2 runs (24 atoms, 9 k-points, spin-polarised, light settings): 7 s to 2.2 min each on 4 vCPUs (AMD EPYC).", "PBEsol+U relaxation, 2 runs (24 atoms, spin-polarised): 62 s (120 k-points, 2 steps) and 1.8 min (50 k-points, 10 steps) on 16 vCPUs (AMD EPYC).", "PBEsol+U single point with band energies, 2 runs (24 atoms, 120 k-points, spin-polarised): 28 s (bands at 37 k-points) and 53 s (bands at 125 k-points) on 16 vCPUs (AMD EPYC).", "PBEsol+U DFPT Γ-point phonons, permittivity and Born charges with their ground state (24 atoms, 120 k-points, 240-point k-mesh for the field's response in a reduced basis, spin-polarised): 67 min on 32 vCPUs (Intel Xeon).", "Together these used 37 vCPU-hours."]}}